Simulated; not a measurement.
{"material": "Ba(110) on V₂C(110) (ζ-Fe₂N structure)", "family": "metal films on conducting carbides and nitrides", "design": {"metal": "Ba(110)", "substrate": "V2C(110)"}, "interface": "Ba(110) on V₂C(110) (ζ-Fe₂N structure)", "metal_structure": "bcc", "model": "A clean film on a clean face, at 0 K. It is strained to a common cell with at least six of its atoms to a layer, and never to a smaller one or a multiple of that, even where the two lattices match, so it usually meets the face at many different sites. The work of adhesion is the work to part them, or twice the metal's surface energy if that is less. The contact angle follows from it by the Young–Dupré equation.", "method": "r²SCAN+rVV10 with PAW at 450 eV, in the DFT code. The learned potential PET-MAD searched for the face's reconstruction and the film's placing, and DFT relaxed the lowest that it found, with the ceramic's lower half held and the film's outer layers rigid. There is no dipole correction. Each material's crystal and surface energy, and an insulator's band edges, were calculated once beforehand, and aren't among this design's timed runs.", "check_against_measurements": {"summary": "The work of adhesion was compared with published wetting, mostly read at second hand (Samsonov 1980, Xiao 1996, Nicholas 1998, Frage 2002, and others). Nearly all is of liquid drops, whose works were divided by 0.78, the median ratio of the liquids' measured tensions to the calculated surface energies. Only six pairs on these crystals were scored, too few for a verdict. Changes between Ag, Cu, Co and Ni on TiN were 0.89 J/m² off, against 1.68 for predicting none. The one change of substrate was 2.7 J/m² off, against a single doubtful angle for Co on ZrN, so the least change is supported only for a change of metal. On TiN and TiC, Ag, Cu, Co and Sn came out 0.5 to 1.2 J/m² too high. Pairs that reacted in the laboratory or were disputed were left out, though some are allowed here, such as Co on TiC. The angle was not scored, and the height is unchecked. Those six are all on the rock salt structure. Two that were found later, Cu on Mo₂C and Ag on Ti₂SnC, were missed by 0.1 and 0.2 J/m². The second was calculated to wet fully, so its value is just twice silver's surface energy. The other structures are unchecked, as are films of Sb, Bi and compounds.", "properties": {"work of adhesion": {"bar": "missed, with an error in a change of 1.30 J/m² where at most 0.45 was allowed, on 4 independent changes where 8 were needed", "least_change_taken_as_resolved": "1.5 J/m²"}}}, "caution": "Some of these results are doubtful; see the notes after them.", "work_of_adhesion_J_per_m2": 0.8, "work_to_part_J_per_m2": 1.98, "work_to_part_before_sides_relax_J_per_m2": 2.19, "work_to_part_by_PET_MAD_J_per_m2": 1.69, "given_back_as_sides_relax_J_per_m2": {"film": 0.13, "ceramic": 0.07}, "contact_angle_degrees": 0, "metal_surface_energy_J_per_m2": 0.4, "ceramic_surface_energy_mean_of_both_faces_J_per_m2": 3.64, "first_layer_above_highest_ceramic_atom_angstrom": 2.11, "first_layer_to_nearest_ceramic_atom": {"Ba–V": {"least_angstrom": 3.3, "mean_angstrom": 3.34, "film_atoms": 6, "film_atoms_near_the_least": 6, "near_means_within_angstrom": 0.35}, "Ba–C": {"least_angstrom": 2.85, "mean_angstrom": 2.87, "film_atoms": 6, "film_atoms_near_the_least": 6, "near_means_within_angstrom": 0.35}}, "in_the_top_angstrom_of_a_cell_of_the_bare_face": "4 V and 2 C", "area_angstrom2": 109.2, "film_principal_strains": [0.0285, -0.003], "angle_as_laid_between_film_shortest_in_plane_bond_and_face_shortest_repeat_degrees": 16.3, "k_mesh": [3, 2, 1], "crystals": ["V₂C is indexed in Pbcn, with a = 4.503 Å, b = 5.727 Å, c = 4.994 Å, as DFT relaxed it. It started from the Crystallography Open Database's entry 1533881, which PET-MAD relaxed first."], "structure_relaxed_by_PET_MAD": {"cell_angstrom": [[-7.286, 4.994, 0.0], [-7.286, -9.988, 0.0], [0.0, 0.0, 33.566]], "elements": ["V", "V", "V", "V", "V", "V", "V", "V", "V", "V", "V", "V", "C", "C", "C", "C", "C", "C", "C", "C", "C", "C", "C", "C", "V", "V", "V", "V", "V", "V", "V", "V", "V", "V", "V", "V", "V", "V", "V", "V", "V", "V", "V", "V", "V", "V", "V", "V", "C", "C", "C", "C", "C", "C", "C", "C", "C", "C", "C", "C", "V", "V", "V", "V", "V", "V", "V", "V", "V", "V", "V", "V", "V", "V", "V", "V", "V", "V", "V", "V", "V", "V", "V", "V", "C", "C", "C", "C", "C", "C", "C", "C", "C", "C", "C", "C", "V", "V", "V", "V", "V", "V", "V", "V", "V", "V", "V", "V", "Ba", "Ba", "Ba", "Ba", "Ba", "Ba", "Ba", "Ba", "Ba", "Ba", "Ba", "Ba", "Ba", "Ba", "Ba", "Ba", "Ba", "Ba", "Ba", "Ba", "Ba", "Ba", "Ba", "Ba"], "positions_angstrom": [[-10.632, -2.856, 5.5], [-3.346, 2.138, 5.5], [-3.346, -2.856, 5.5], [-14.273, -4.635, 5.5], [-6.988, 0.359, 5.5], [-6.988, -4.635, 5.5], [-4.463, -5.456, 6.363], [-11.749, -5.456, 6.363], [-4.463, -0.462, 6.363], [-8.106, -2.035, 6.362], [-8.106, -7.03, 6.362], [-8.106, 2.958, 6.362], [-6.268, -6.311, 5.989], [-6.268, 3.677, 5.989], [-6.268, -1.317, 5.989], [-9.911, -1.181, 5.989], [-9.911, -6.175, 5.989], [-2.626, -1.181, 5.989], [-7.427, -3.745, 7.144], [-7.427, -8.739, 7.144], [-7.427, 1.249, 7.144], [-11.07, -3.746, 7.144], [-3.784, 1.248, 7.144], [-3.784, -3.746, 7.144], [-9.254, -4.608, 7.074], [-1.968, 0.386, 7.074], [-9.254, 0.386, 7.074], [-12.897, -2.884, 7.074], [-5.611, 2.11, 7.074], [-5.611, -2.884, 7.074], [-10.301, -2.076, 7.968], [-10.301, -7.07, 7.968], [-3.015, -2.076, 7.968], [-6.658, -5.416, 7.967], [-13.944, -5.416, 7.967], [-6.658, -0.422, 7.967], [-7.798, -2.879, 8.883], [-7.798, -7.873, 8.883], [-7.798, 2.115, 8.883], [-11.441, -4.612, 8.883], [-4.155, 0.382, 8.883], [-4.155, -4.612, 8.883], [-8.856, -0.379, 9.702], [-8.856, -5.373, 9.702], [-1.57, -0.379, 9.702], [-5.213, -7.112, 9.702], [-5.213, 2.876, 9.702], [-5.213, -2.118, 9.702], [-7.048, -6.242, 9.756], [-7.048, 3.746, 9.756], [-7.048, -1.248, 9.756], [-10.691, -1.248, 9.756], [-10.691, -6.242, 9.756], [-3.406, -1.248, 9.756], [-8.198, -3.749, 10.657], [-8.198, -8.743, 10.659], [-8.196, 1.246, 10.657], [-11.841, -3.743, 10.659], [-4.554, 1.252, 10.659], [-4.554, -3.742, 10.657], [-13.671, -4.618, 10.688], [-6.384, 0.376, 10.688], [-6.384, -4.618, 10.688], [-10.028, -2.874, 10.687], [-10.027, -7.867, 10.688], [-2.741, -2.872, 10.687], [-11.086, -0.383, 11.53], [-11.086, -5.378, 11.534], [-3.799, -0.382, 11.534], [-7.445, -2.113, 11.532], [-7.446, -7.107, 11.537], [-7.444, 2.883, 11.535], [-12.279, -2.907, 12.437], [-4.991, 2.091, 12.436], [-4.99, -2.902, 12.432], [-8.635, -4.589, 12.433], [-1.352, 0.411, 12.439], [-8.636, 0.41, 12.432], [-6.045, -5.383, 13.348], [-13.33, -5.38, 13.358], [-6.047, -0.385, 13.351], [-9.69, -2.111, 13.349], [-9.689, -7.105, 13.365], [-2.407, -2.105, 13.356], [-11.517, -1.247, 13.28], [-11.516, -6.243, 13.287], [-4.231, -1.245, 13.287], [-7.875, -1.246, 13.283], [-7.873, -6.242, 13.293], [-7.876, 3.749, 13.289], [-12.702, -3.789, 14.351], [-5.418, 1.211, 14.339], [-5.42, -3.787, 14.33], [-9.059, -3.706, 14.335], [-9.058, -8.696, 14.355], [-9.063, 1.293, 14.337], [-10.855, -4.593, 14.214], [-3.57, 0.403, 14.223], [-3.574, -4.586, 14.202], [-7.21, -7.892, 14.224], [-7.217, 2.094, 14.21], [-7.215, -2.902, 14.203], [-8.356, -0.363, 14.92], [-8.344, -5.354, 14.932], [-1.032, -0.35, 14.933], [-11.945, -2.149, 14.921], [-4.694, 2.858, 14.929], [-4.719, -2.13, 14.921], [-2.238, -2.642, 17.041], [-5.888, 0.191, 17.055], [-9.364, -2.686, 17.068], [-9.462, -7.666, 17.118], [-5.74, -4.856, 17.036], [-13.073, -4.816, 17.115], [-1.109, -0.759, 21.01], [-4.75, 1.751, 21.04], [-5.837, -2.512, 20.944], [-6.915, -6.78, 21.022], [-9.497, -0.037, 20.947], [-10.568, -4.301, 21.047], [-3.397, -1.765, 24.524], [-7.04, 0.732, 24.524], [-8.254, -3.43, 24.524], [-9.469, -7.592, 24.524], [-4.612, -5.927, 24.524], [-13.111, -5.095, 24.524], [-0.969, -0.933, 28.066], [-4.612, 1.564, 28.066], [-5.826, -2.598, 28.066], [-7.04, -6.759, 28.066], [-9.469, -0.101, 28.066], [-10.683, -4.262, 28.066]]}, "structure_relaxed_by_DFT": {"cell_angstrom": [[-7.286, 4.994, 0.0], [-7.286, -9.988, 0.0], [0.0, 0.0, 33.566]], "elements": ["V", "V", "V", "V", "V", "V", "V", "V", "V", "V", "V", "V", "C", "C", "C", "C", "C", "C", "C", "C", "C", "C", "C", "C", "V", "V", "V", "V", "V", "V", "V", "V", "V", "V", "V", "V", "V", "V", "V", "V", "V", "V", "V", "V", "V", "V", "V", "V", "C", "C", "C", "C", "C", "C", "C", "C", "C", "C", "C", "C", "V", "V", "V", "V", "V", "V", "V", "V", "V", "V", "V", "V", "V", "V", "V", "V", "V", "V", "V", "V", "V", "V", "V", "V", "C", "C", "C", "C", "C", "C", "C", "C", "C", "C", "C", "C", "V", "V", "V", "V", "V", "V", "V", "V", "V", "V", "V", "V", "Ba", "Ba", "Ba", "Ba", "Ba", "Ba", "Ba", "Ba", "Ba", "Ba", "Ba", "Ba", "Ba", "Ba", "Ba", "Ba", "Ba", "Ba", "Ba", "Ba", "Ba", "Ba", "Ba", "Ba"], "positions_angstrom": [[-10.632, -2.856, 5.5], [-3.346, 2.138, 5.5], [-3.346, -2.856, 5.5], [-14.273, -4.635, 5.5], [-6.988, 0.359, 5.5], [-6.988, -4.635, 5.5], [-4.463, -5.456, 6.363], [-11.749, -5.456, 6.363], [-4.463, -0.462, 6.363], [-8.106, -2.035, 6.362], [-8.106, -7.03, 6.362], [-8.106, 2.958, 6.362], [-6.268, -6.311, 5.989], [-6.268, 3.677, 5.989], [-6.268, -1.317, 5.989], [-9.911, -1.181, 5.989], [-9.911, -6.175, 5.989], [-2.626, -1.181, 5.989], [-7.427, -3.745, 7.144], [-7.427, -8.739, 7.144], [-7.427, 1.249, 7.144], [-11.07, -3.746, 7.144], [-3.784, 1.248, 7.144], [-3.784, -3.746, 7.144], [-9.254, -4.608, 7.074], [-1.968, 0.386, 7.074], [-9.254, 0.386, 7.074], [-12.897, -2.884, 7.074], [-5.611, 2.11, 7.074], [-5.611, -2.884, 7.074], [-10.301, -2.076, 7.968], [-10.301, -7.07, 7.968], [-3.015, -2.076, 7.968], [-6.658, -5.416, 7.967], [-13.944, -5.416, 7.967], [-6.658, -0.422, 7.967], [-7.798, -2.879, 8.883], [-7.798, -7.873, 8.883], [-7.798, 2.115, 8.883], [-11.441, -4.612, 8.883], [-4.155, 0.382, 8.883], [-4.155, -4.612, 8.883], [-8.856, -0.379, 9.702], [-8.856, -5.373, 9.702], [-1.57, -0.379, 9.702], [-5.213, -7.112, 9.702], [-5.213, 2.876, 9.702], [-5.213, -2.118, 9.702], [-7.048, -6.242, 9.756], [-7.048, 3.746, 9.756], [-7.048, -1.248, 9.756], [-10.691, -1.248, 9.756], [-10.691, -6.242, 9.756], [-3.406, -1.248, 9.756], [-8.19, -3.756, 10.656], [-8.191, -8.75, 10.657], [-8.191, 1.239, 10.656], [-11.834, -3.735, 10.656], [-4.548, 1.26, 10.656], [-4.548, -3.734, 10.655], [-13.661, -4.618, 10.697], [-6.375, 0.376, 10.698], [-6.375, -4.618, 10.697], [-10.018, -2.873, 10.697], [-10.018, -7.866, 10.698], [-2.732, -2.872, 10.697], [-11.075, -0.375, 11.525], [-11.076, -5.37, 11.528], [-3.79, -0.374, 11.527], [-7.434, -2.121, 11.53], [-7.432, -7.115, 11.53], [-7.433, 2.874, 11.528], [-12.274, -2.905, 12.434], [-4.99, 2.093, 12.432], [-4.991, -2.899, 12.428], [-8.632, -4.59, 12.429], [-1.346, 0.413, 12.435], [-8.634, 0.409, 12.43], [-6.017, -5.357, 13.328], [-13.304, -5.353, 13.335], [-6.02, -0.36, 13.333], [-9.661, -2.136, 13.334], [-9.66, -7.128, 13.338], [-2.378, -2.126, 13.328], [-11.488, -1.246, 13.257], [-11.489, -6.241, 13.261], [-4.206, -1.244, 13.26], [-7.848, -1.246, 13.262], [-7.845, -6.244, 13.262], [-7.847, 3.749, 13.259], [-12.661, -3.766, 14.38], [-5.379, 1.232, 14.37], [-5.38, -3.764, 14.362], [-9.017, -3.73, 14.366], [-9.019, -8.715, 14.38], [-9.026, 1.28, 14.367], [-10.836, -4.59, 14.183], [-3.552, 0.404, 14.192], [-3.553, -4.582, 14.172], [-7.191, -7.892, 14.192], [-7.198, 2.094, 14.176], [-7.193, -2.899, 14.182], [-8.347, -0.41, 14.925], [-8.33, -5.416, 14.928], [-1.034, -0.411, 14.929], [-11.948, -2.084, 14.927], [-4.686, 2.918, 14.93], [-4.698, -2.072, 14.926], [-2.192, -2.723, 17.021], [-5.862, 0.292, 17.036], [-9.332, -2.792, 17.041], [-9.436, -7.789, 17.076], [-5.724, -4.761, 17.017], [-13.05, -4.722, 17.074], [-1.054, -0.825, 20.887], [-4.692, 1.71, 20.972], [-5.804, -2.49, 20.88], [-6.945, -6.736, 20.885], [-9.485, -0.076, 20.868], [-10.603, -4.286, 20.975], [-3.397, -1.747, 24.47], [-7.04, 0.75, 24.47], [-8.254, -3.412, 24.47], [-9.468, -7.574, 24.47], [-4.611, -5.909, 24.47], [-13.111, -5.077, 24.47], [-0.968, -0.915, 28.012], [-4.611, 1.582, 28.012], [-5.826, -2.58, 28.012], [-7.04, -6.741, 28.012], [-9.468, -0.083, 28.012], [-10.682, -4.244, 28.012]]}, "work_of_adhesion_is_capped": "The calculated work to part is larger than the metal's own work of cohesion, so the work of adhesion is the latter. The work to part is the interface's, and a margin of under about 0.1 J/m² doesn't settle which would break first.", "notes_on_the_results": {"warnings": ["The first layer's atoms have moved sideways against one another by 1.2 Å in rms, so that layer has turned or rearranged under the rest of the film, and the results are for that structure. In PET-MAD this placing takes 1.69 J/m² to part, against a median of 1.69 for all 16."]}, "run_times": ["search of a film's placings with PET-MAD (132 atoms): 91 s on 16 vCPUs (Intel Xeon).", "r²SCAN+rVV10 relaxation of a slab, 5 runs (24 to 132 atoms): 47 to 404 s each on 16 vCPUs (AMD EPYC, Intel Xeon)."]}